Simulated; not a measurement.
{"formula": "PdPt7Si2", "space_group": "I4/mmm", "property": "electric field gradients and quadrupole couplings", "method": {"name": "r²SCAN", "program": "our DFT code", "known_error": "These runs use's own PAW data, which differ from the ground state's."}, "notes": ["The gradients are for atoms at rest. Vzz is the tensor's principal value of largest size. A coupling is the size of eQVzz/h, for the isotope's tabulated quadrupole moment Q (Stone, IAEA, INDC(NDS)-0833, 2021). A site's number counts its element's sites in the structure's order.", "Spin–orbit coupling is left out, which can move the gradients at and beside Pt. In our tests it moved some heavy elements' by next to nothing, and Bi's in Bi₂Se₃ by over half."], "caution": "Some of these results are doubtful; see the notes after them.", "structure": {"cell": {"a": 3.943, "c": 19.759}, "sites": [["Pd", "2a", 0, 0, 0], ["Pt", "2b", 0, 0, 0.5], ["Pt", "4d", 0, 0.5, 0.25], ["Pt", "8g", 0, 0.5, 0.1045], ["Si", "4e", 0, 0, 0.3249]], "relaxed_in": "r²SCAN", "starting_structure": "a guess, made by putting other elements into another crystal's structure, and relaxing or resizing it with learned potentials"}, "values": {"sites": {"Pd": {"Vzz_1e21_V_per_m2": -2.02, "asymmetry": 0.0, "isotope": "105Pd", "quadrupole_coupling_size_MHz": 32.2, "highest_NQR_line_MHz": 9.67}, "Pt1": {"Vzz_1e21_V_per_m2": 2.26, "asymmetry": 0.0, "Vzz_axis": "along c"}, "Pt2": {"Vzz_1e21_V_per_m2": 3.83, "asymmetry": 0.0, "Vzz_axis": "along c"}, "Pt3": {"Vzz_1e21_V_per_m2": -1.93, "asymmetry": 0.34, "Vzz_axis": "at right angles to c"}, "Si": {"Vzz_1e21_V_per_m2": 0.32, "asymmetry": 0.0}}}, "ground_state": {"method": "r²SCAN", "program": "our DFT code", "energy_above_hull_meV_per_atom": 0, "magnetic_order": "none"}, "notes_on_the_results": {"notes": ["At Pt1, a coarser mesh of k-points changes the gradient by 6%.", "By Löwdin's projections in our DFT code, Pt1's d orbitals hold 9.08 electrons, and dxy + dx²−y² − (dxz + dyz)/2 − dz² is 0.00, with z along the axis of Vzz; Pt2's d orbitals hold 9.00 electrons, and dxy + dx²−y² − (dxz + dyz)/2 − dz² is −0.01, with z along the axis of Vzz; Pt3's d orbitals hold 9.01 electrons, and dxy + dx²−y² − (dxz + dyz)/2 − dz² is −0.13, with z along the axis of Vzz. These counts move charge from anions to cations, so they compare only between sites with like neighbours, and to about 0.03 electron. A positive imbalance makes Vzz more positive, but uneven p orbitals, which aren't counted, often outweigh it.", "The gradient at Pd, Pt1, Pt2 and Pt3 is what is left of large parts that cancel. In our repeats of gradients over 0.3 × 10²¹ V/m² that passed our other checks, our DFT code's and VASP's sizes differed by over a quarter at 3 of 36 sites of Pd.", "At Pd and Si, a coarser mesh of k-points may change the gradient by up to a quarter, or by 0.04 × 10²¹ V/m² where it is small.", "We haven't compared a gradient at Pt1, Pt2 and Pt3 with measurement, so the known error doesn't cover it."]}, "run_times": {"this_property": ["Our DFT code, r²SCAN single point with electric field gradients (10 atoms, 2,700 k-points): 1.9 min on 4 vCPUs (Intel Xeon).", "Our DFT code, r²SCAN single point with electric field gradients on a coarser k-mesh as a check (10 atoms, 1,600 k-points): 77 s on 4 vCPUs (Intel Xeon).", "Our DFT code, r²SCAN single point (10 atoms, 675 k-points): 27 s on 4 vCPUs (AMD EPYC).", "Together these used 15 vCPU-minutes."]}}